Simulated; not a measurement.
{"fragment": "Zn", "formula": "Zn", "covered_by": "Zn*, 16 in the cell, or 15.7 a nm²", "face": "Ru(0001)", "about": "Part of a network of reactions for the thermal atomic layer deposition of Ru on itself. The slab was cut from the crystal at rev-vdW-DF2's lattice (a = 2.711, c = 4.276 Å), and is 6.4 Å thick, with its lowest 50% of atoms held. In rev-vdW-DF2's tests of this slab with Cl, CO and an adatom, a finer k-mesh than the energies' moved an energy of adsorption by up to 0.01 eV (0.5%), a wider cell (where the site was the same) by 0.01 eV (0.6%), and more held layers by 0.07 eV (3.3%), where the percentages are of those energies' mean size.", "method": "Plane-wave PAW DFT in our DFT code. rev-vdW-DF2 made the structures and vibrations, from starts that learned potentials proposed, and r²SCAN+rVV10, optB88-vdW and RPBE are single points on those structures. optB88-vdW is close kin to rev-vdW-DF2, so their agreement shows little. RPBE has no dispersion, so it binds large fragments too weakly, to the slab and to each other. A star marks what is adsorbed. Energies are electronic, with no zero-point energy unless they say so. PET-MAD ran with D3 dispersion. The slab is Ru64, with its lowest 32 atoms held, in a cell of 1.02 nm² by 22.5 Å, with a dipole correction. Its k-mesh is 2×2 shifted for structures and 3×3 shifted for energies, which are extrapolated from a Gaussian smearing of 0.2 eV. Each energy had a search for lower electronic states. rev-vdW-DF2's also tested for a magnet, and the other methods have spin only where it found one. In a bond or a structure the slab's atoms are marked (s) and the layer's (l), and z is from the slab's highest atom under the layer alone. Atoms count as bonded within 1.22 times the sum of their covalent radii plus 0.1 Å, and hollows of different stacking aren't told apart. Wavenumbers are with the slab held still, so by the reduced mass the stretch of a bond to one of its atoms is too low, by up to about half where that atom is much the lighter. The layer is held still too, so the stretch of a heavy atom's bond to one of its light atoms can be several times too low. The layer serves as the surface. Its atoms stay near their places in the lowest arrangement found in which all touch the slab, and none of the slab's moves by over about 1.8 Å. Each energy is taken against that layer alone. Whatever the equation names is added to the whole layer. Whether such a layer would form, or last at a process's temperature, isn't tested here.", "the_layer_alone_in_rev-vdW-DF2": {"copies_by_their_bonds": {"Zn to 3 Ru": 16}, "contacts_of_bonding_length_between_copies": {"Zn–Zn": 48}}, "known_errors": ["Against 9 binding energies of H, O and small molecules on Ru, Rh and Ir, derived from measurements, the mean absolute error was 0.33 eV (29% of the mean size) in rev-vdW-DF2, 0.49 (43%) in r²SCAN+rVV10, 0.33 (29%) in optB88-vdW and 0.29 (25%) in RPBE. In rev-vdW-DF2, all of them were too strong. RPBE's error is mostly that of NH₃ and two alkanes, which it binds too weakly or not at all. In rev-vdW-DF2, 7 differences between them of over 0.2 eV (0.61 on average) were 25% off, and 100% had the right sign. So rev-vdW-DF2 missed our pass mark (0.2 eV and 25%, with differences under 50% off and 85% right in sign). Trends between faces are barely tested. No measured case had a halogen, a precursor or a large ligand, or was on Mo or a compound.", "That check is of clean faces. Among spectators only two values were checked, water's binding among O on Ru and CO's barrier to burning among O on Rh (with 0.44 of a layer, against the measured 0.5), and the mean absolute error was 0.18 eV (20% of the mean size) in rev-vdW-DF2, 0.33 (37%) in r²SCAN+rVV10, 0.18 (21%) in optB88-vdW and 0.27 (30%) in RPBE. These are too few for a pass.", "A lower arrangement may exist. A fragment that is no step's reactant has seldom had such a start.", "Of 161 random states and tops on covered faces, a search twice as long from another seed found one lower by over 0.1 eV for 29 (18%), by 1.12 eV at most, and only a higher one for 25. It found one for 1 of the 2 that had none.", "In 14 random cases with no spin in the narrower cells, VASP's r²SCAN+rVV10 gave the saddles' heights over their two ends within 0.008 eV of this program's on average (1.0% of their mean size), and 0.04 eV at worst."], "search": "The learned potential PET-MAD relaxed 32 starts. Another learned potential relaxed the lowest again, with more starts. DFT relaxed 2 of the proposed structures.", "reaction": "Zn(g) → Zn*", "its_energy_eV": {"covered": {"rev-vdW-DF2": -0.55, "r²SCAN+rVV10": -0.95, "optB88-vdW": -0.53, "RPBE": -0.13, "range": "0.82 eV, 152% of their mean size (0.42 eV without RPBE)", "signs": "agree"}, "clean": {"rev-vdW-DF2": -1.64, "r²SCAN+rVV10": -2.07, "optB88-vdW": -1.59, "RPBE": -1.18}}, "rise_from_the_clean_face_eV": {"rev-vdW-DF2": 1.09, "r²SCAN+rVV10": 1.12, "optB88-vdW": 1.06, "RPBE": 1.05, "range": "0.07 eV, 6% of their mean size (0.06 eV without RPBE)", "signs": "agree"}, "in_rev-vdW-DF2": {"bonded": "Zn to 3 Zn", "bonded_on_the_clean_face": "Zn to 3 Ru", "bonds_to_the_slab_Å": {"Zn1–Zn(l)": [2.57, 2.58, 2.58]}, "bader_charge_e": 0.06, "work_function_eV": {"the_layer_alone": 4.75, "with_it": 4.44}, "wavenumbers_cm-1": "61 63 107", "structure_Å": "Zn1 0.00 0.00 4.13; Zn(l) 1.44 -0.83 2.17; Zn(l) -0.02 1.67 2.17; Zn(l) -1.46 -0.82 2.17"}, "run_times": ["a search for a fragment's layers with the learned potential PET-MAD (82 atoms): 614 s on 16 vCPUs (AMD EPYC).", "anneals by molecular dynamics, and relaxations with a learned potential, and not DFT (80 atoms): 106 s on one shared H100.", "relaxations with a learned potential, and not DFT, 2 runs (80 to 81 atoms): 1 to 4 s each on one shared H100.", "rev-vdW-DF2 relaxation of a slab in our DFT code, 4 runs (80 to 81 atoms): 33 to 57 s each on 16 vCPUs (AMD EPYC, Intel Xeon).", "rev-vdW-DF2 single point on a slab in our DFT code, with a search for lower electronic states, 3 runs (80 to 81 atoms): 36 to 837 s each on 16 vCPUs (AMD EPYC, Intel Xeon).", "a search for a fragment's poses with the learned potential PET-MAD (81 atoms): 61 s on 16 vCPUs (AMD EPYC).", "r²SCAN+rVV10 single point on a slab in our DFT code, with a search for lower electronic states, 2 runs (80 to 81 atoms): 110 to 187 s each on 16 vCPUs (AMD EPYC).", "optB88-vdW single point on a slab in our DFT code, with a search for lower electronic states, 2 runs (80 to 81 atoms): 39 to 59 s each on 16 vCPUs (AMD EPYC).", "RPBE single point on a slab in our DFT code, with a search for lower electronic states, 2 runs (80 to 81 atoms): 36 to 59 s each on 16 vCPUs (AMD EPYC).", "rev-vdW-DF2 force constants of an adsorbate by finite differences in our DFT code (81 atoms): 175 s on 16 vCPUs (Intel Xeon)."]}